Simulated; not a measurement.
{"series": "Interstitial H at the interface, for amorphous ZrO₂ between electrodes, by the electrode", "what_changes": "the electrode", "about": "These values are gathered from the members' own records, and the series may have further members that aren't given here. A pair of members is compared in the methods that have both. The methods disagree on it if two put it in opposite orders, each by more than any stated margin, and it's otherwise too close to tell if one is within that margin. Signs are counted likewise. A percentage is null where the mean size is within the margin. Agreement between methods doesn't show that they're right.", "quantities": [{"quantity": "the formation energy at the electrode's Fermi level, with atoms from their elements, in eV", "methods_and_checks": ["Plane-wave PAW DFT, with waves that fade out about a cutoff of 510 eV and end at 561, a shifted 2×2×1 k-mesh and 0.2 eV of Gaussian smearing, extrapolated to none. The meta-GGA r²SCAN relaxed all the atoms, and so did the screened hybrid HSE06 for a defect that was put over 3.5 Å into the oxide. The other values, with the meta-GGA LAK's and the GGA PBEsol's, are single points on r²SCAN's structures. Each functional's last run had a search for lower electronic states, and a free spin unless a note says otherwise. A hybrid gives the oxide the widest gap of these, and is the least suited to the metal. Against 10 measured barriers for electrons, in stacks with stoichiometric interfaces, HSE06 was 1.34 eV off on average (42% of their size), mostly too low. That failed our check, as it did no better between like cases than predicting no change. Against 8 measured barriers for electrons, in stacks with oxidised interfaces, HSE06 was 0.80 eV off on average (25% of their size), mostly too low. That failed our check, as it did no better between like cases than predicting no change. A defect's shift of the barrier had the measured sign in 9 of 9 cases in HSE06, as a median over sites, though 7 of those medians were under 0.1 eV. No formation energy or size of a shift was checked. The members also differ in their sites' own bonding. Each stack has its own density, of 6 to 11 × 10¹³ defects per cm², and no energy is corrected to a lone defect."], "members": [{"member": "Pt(111), 2.2 Å from the electrode's outer plane at interface 1", "note": "In r²SCAN the bonding also changed over 5 Å from the defect (Zr87–O185), which is particular to this model, and the bands' shifts include that dipole. The barrier's shift is this form's, and not the defect's in general. In r²SCAN another form, in which no atom has left its site, is 0.10 eV higher, and at this cell's density shifts it by +0.03 eV instead of −0.23. The defect's forces on r²SCAN's structure reach 0.7 eV/Å in PBEsol, so a relaxation of its own would lower that energy. With a free spin HSE06 makes a false magnet of this electrode (0.48 μB on its average atom), so its values here have no spin. With a free spin LAK makes a false magnet of this electrode (0.45 μB on its average atom), so its values here have no spin. In r²SCAN this glass's bands lie about 0.5 eV higher in its middle than near its faces, which a charged defect feels, and which the given edges average out.", "HSE06": -0.64, "LAK": -0.42, "r²SCAN": -0.52, "PBEsol": -0.67}, {"member": "TiN(001) with 5.2 more O per nm², 2.0 Å from the electrode's outer plane at interface 1", "note": "The defect's forces on r²SCAN's structure reach 0.7 eV/Å in PBEsol, so a relaxation of its own would lower that energy.", "HSE06": -0.02, "LAK": 0.2, "r²SCAN": 0.05, "PBEsol": -0.29}, {"member": "TiN(001), 1.8 Å from the electrode's outer plane at interface 1", "note": "In HSE06, LAK, r²SCAN and PBEsol the oxide's inner atoms hold a little charge at the Fermi level, in the tails of the electrode's states or in states of their own. In HSE06 the spins of far atoms differ from the clean stack's, which adds noise to that energy. ", "HSE06": -0.91, "LAK": -0.8, "r²SCAN": -0.91, "PBEsol": -0.99}], "agreement": {"margin": 0.05, "all methods": {"on_each_member's_sign": {"agree": 2, "disagree": 1}, "on_each_pair's_order": {"agree": 3, "disagree": 0}}, "LAK against HSE06": {"on_each_member's_sign": {"agree": 2, "disagree": 0, "too_close_to_tell": 1}, "on_each_pair's_order": {"agree": 3, "disagree": 0}, "mean_difference": 0.183, "mean_absolute_difference_as_percent_of_the_mean_size": 35.0, "mean_absolute_difference_in_changes_between_members_as_percent_of_their_mean_size": 12.4}, "r²SCAN against HSE06": {"on_each_member's_sign": {"agree": 2, "disagree": 0, "too_close_to_tell": 1}, "on_each_pair's_order": {"agree": 3, "disagree": 0}, "mean_difference": 0.0633, "mean_absolute_difference_as_percent_of_the_mean_size": 12.1, "mean_absolute_difference_in_changes_between_members_as_percent_of_their_mean_size": 13.5}, "PBEsol against HSE06": {"on_each_member's_sign": {"agree": 2, "disagree": 0, "too_close_to_tell": 1}, "on_each_pair's_order": {"agree": 3, "disagree": 0}, "mean_difference": -0.127, "mean_absolute_difference_as_percent_of_the_mean_size": 24.2, "mean_absolute_difference_in_changes_between_members_as_percent_of_their_mean_size": 27.0}}}, {"quantity": "the shift of the electron barrier at the nearer interface, scaled in proportion to 10¹⁴ defects per cm², in eV", "methods_and_checks": ["Plane-wave PAW DFT, with waves that fade out about a cutoff of 510 eV and end at 561, a shifted 2×2×1 k-mesh and 0.2 eV of Gaussian smearing, extrapolated to none. The meta-GGA r²SCAN relaxed all the atoms, and so did the screened hybrid HSE06 for a defect that was put over 3.5 Å into the oxide. The other values, with the meta-GGA LAK's and the GGA PBEsol's, are single points on r²SCAN's structures. Each functional's last run had a search for lower electronic states, and a free spin unless a note says otherwise. A hybrid gives the oxide the widest gap of these, and is the least suited to the metal. Against 10 measured barriers for electrons, in stacks with stoichiometric interfaces, HSE06 was 1.34 eV off on average (42% of their size), mostly too low. That failed our check, as it did no better between like cases than predicting no change. Against 8 measured barriers for electrons, in stacks with oxidised interfaces, HSE06 was 0.80 eV off on average (25% of their size), mostly too low. That failed our check, as it did no better between like cases than predicting no change. A defect's shift of the barrier had the measured sign in 9 of 9 cases in HSE06, as a median over sites, though 7 of those medians were under 0.1 eV. No formation energy or size of a shift was checked. The members also differ in their sites' own bonding. Each stack has its own density, of 6 to 11 × 10¹³ defects per cm², and no energy is corrected to a lone defect."], "members": [{"member": "Pt(111), 2.2 Å from the electrode's outer plane at interface 1", "note": "In r²SCAN the bonding also changed over 5 Å from the defect (Zr87–O185), which is particular to this model, and the bands' shifts include that dipole. The barrier's shift is this form's, and not the defect's in general. In r²SCAN another form, in which no atom has left its site, is 0.10 eV higher, and at this cell's density shifts it by +0.03 eV instead of −0.23. The defect's forces on r²SCAN's structure reach 0.7 eV/Å in PBEsol, so a relaxation of its own would lower that energy. With a free spin HSE06 makes a false magnet of this electrode (0.48 μB on its average atom), so its values here have no spin. With a free spin LAK makes a false magnet of this electrode (0.45 μB on its average atom), so its values here have no spin. In r²SCAN this glass's bands lie about 0.5 eV higher in its middle than near its faces, which a charged defect feels, and which the given edges average out.", "HSE06": -0.26, "LAK": -0.24, "r²SCAN": -0.23, "PBEsol": -0.2}, {"member": "TiN(001) with 5.2 more O per nm², 2.0 Å from the electrode's outer plane at interface 1", "note": "The defect's forces on r²SCAN's structure reach 0.7 eV/Å in PBEsol, so a relaxation of its own would lower that energy.", "HSE06": -0.14, "LAK": -0.13, "r²SCAN": -0.12, "PBEsol": -0.1}, {"member": "TiN(001), 1.8 Å from the electrode's outer plane at interface 1", "note": "In HSE06, LAK, r²SCAN and PBEsol the oxide's inner atoms hold a little charge at the Fermi level, in the tails of the electrode's states or in states of their own. In HSE06 the spins of far atoms differ from the clean stack's, which adds noise to that energy. ", "HSE06": -0.16, "LAK": -0.1, "r²SCAN": -0.1, "PBEsol": -0.07}], "agreement": {"margin": 0.02, "all methods": {"on_each_member's_sign": {"agree": 3, "disagree": 0}, "on_each_pair's_order": {"agree": 2, "disagree": 0, "too_close_to_tell": 1}}, "LAK against HSE06": {"on_each_member's_sign": {"agree": 3, "disagree": 0}, "on_each_pair's_order": {"agree": 2, "disagree": 0, "too_close_to_tell": 1}, "mean_difference": 0.03, "mean_absolute_difference_as_percent_of_the_mean_size": 16.1, "mean_absolute_difference_in_changes_between_members_as_percent_of_their_mean_size": 41.7}, "r²SCAN against HSE06": {"on_each_member's_sign": {"agree": 3, "disagree": 0}, "on_each_pair's_order": {"agree": 2, "disagree": 0, "too_close_to_tell": 1}, "mean_difference": 0.0367, "mean_absolute_difference_as_percent_of_the_mean_size": 19.6, "mean_absolute_difference_in_changes_between_members_as_percent_of_their_mean_size": 33.3}, "PBEsol against HSE06": {"on_each_member's_sign": {"agree": 3, "disagree": 0}, "on_each_pair's_order": {"agree": 2, "disagree": 0, "too_close_to_tell": 1}, "mean_difference": 0.0633, "mean_absolute_difference_as_percent_of_the_mean_size": 33.9, "mean_absolute_difference_in_changes_between_members_as_percent_of_their_mean_size": 41.7}}}]}